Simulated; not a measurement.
{"material": "amorphous Si₆₉Zr₂₄B₇ oxynitride with 50% N", "nominal_atomic_percent": {"B": 2.72, "N": 30.56, "O": 30.56, "Si": 26.83, "Zr": 9.33}, "how_its_cells_were_made": "The learned potential PET-MAD-S 1.6 cooled 6 melts of about 100 atoms (starting temperature 3800 to 4400 K) at 110 to 120 K/ps, with its pressure corrected to DFT's, to 45% of their starting temperature, and then to 300 K in a few ps. VASP, in r²SCAN+rVV10 without spin, then relaxed each glass's atoms and volume at 0 K. Springs kept the hot anions from pairing. So fast a quench leaves more disorder than a real glass has, and the composition may really crystallise or unmix.", "caution": "Some of these results are doubtful; see the notes after them.", "cells": 6, "density": {"method": "The volume that VASP's r²SCAN+rVV10 gave after the learned potential's quench.", "known_error": "It was 4% from the measured density (root mean square) in 45 oxide glasses and dense films.", "g_per_cm3": 3.44}, "thermal_conductivity": {"method": "Calculated by the harmonic theory of Allen and Feldman, in r²SCAN+rVV10 without spin, by our plane-wave PAW DFT code. That relaxed each cell's atoms again at its volume, to 0.003 eV/Å, and found its force constants by perturbation theory, at 500 eV and Γ. They were interpolated to 4×4×4 wavevectors, with the long-ranged forces of the Born charges. A mode's diffusivity sums its couplings to the others by the heat flux, and we gave that sum's delta function a Gaussian's standard deviation of 1.5 to 1.6 meV, which is four spacings of the lower half of the modes. The modes have Bose–Einstein statistics, and the structure is frozen at every temperature. Anharmonicity, the long free paths of sound waves, any electrons' heat and a film's interfaces are left out.", "known_error": "It usually reads low, and it failed its check on films. For about 55 bulk oxide glasses at room temperature, it gave a median 0.8 of the measured value, and 0.65 to 1.1 for eight in ten. About a quarter of those were measured as diffusivities, which we multiplied by our own heat capacities. For 19 oxide and nitride films the median was 0.8 too, but that range was 0.5 to 1.6, and it predicted the changes between one laboratory's films no better than assuming none. In–Zn and In–Ga–Zn oxides read 0.45 to 0.75, and no oxide of Hf or Zr could be checked. Other temperatures are nearly unchecked, and the cold values can be much lower still, as Si₃N₄'s was at 100 K.", "numerical_tests": "In tests on three to fourteen oxide cells each, other k-points, a higher cutoff or HSE06 moved the value at 300 K by under 2%. Twice the atoms moved Al₂O₃'s by 2%, and SiO₂'s by −1 ± 8%. VASP's force constants, with our own sum, agreed within 3% in two cells.", "at_300_k_w_per_m_k": 0.886, "its_standard_error_over_the_cells": 0.02, "by_cell_at_300_k_w_per_m_k": {"1": 0.876, "2": 0.854, "3": 0.977, "4": 0.903, "5": 0.859, "6": 0.849}, "thermal_diffusivity_at_300_k_mm2_per_s": 0.436, "by_temperature_w_per_m_k": {"100 K": 0.392, "150 K": 0.573, "200 K": 0.708, "250 K": 0.809, "300 K": 0.886, "400 K": 0.992, "500 K": 1.06, "600 K": 1.1}}, "minimum_thermal_conductivity": {"method": "Cahill and Pohl's formula, for comparison, with the speeds of sound from Voigt's averages of VASP's r²SCAN+rVV10 elastic constants. For those a learned potential proposed how the ions follow a strain.", "known_error": "For about 75 oxides and nitrides, the value at 300 K was a median 1.0 times the measured one, and 0.7 to 1.6 for eight in ten. Such cells' Young's moduli average about a fifth under the measured ones, so the speeds are probably a tenth low.", "longitudinal_and_transverse_speeds_km_per_s": [6.99, 3.93], "at_300_k_w_per_m_k": 1.3, "at_high_temperature_w_per_m_k": 1.5}, "thermodynamics": {"method": "Our harmonic sums over the same r²SCAN+rVV10 modes of our DFT code, at constant volume.", "known_error": "They weren't checked against measurements. They leave out anharmonicity, expansion, the glass transition and the configurational entropy.", "heat_capacity_j_per_g_k": {"100 K": 0.189, "150 K": 0.313, "200 K": 0.422, "250 K": 0.515, "300 K": 0.591, "400 K": 0.704, "500 K": 0.779, "600 K": 0.828}, "vibrational_entropy_at_300_k_j_per_k_and_mole_of_atoms": 13.2, "zero_point_energy_mev_per_atom": 101.0}, "vibrations": {"method": "Our sums over the same harmonic r²SCAN+rVV10 modes and Allen–Feldman diffusivities of our DFT code, with the cells pooled. A participation ratio is 1 where all atoms share a mode's energy equally.", "known_error": "They weren't checked against measurements. In four cells of various glasses, VASP's wavenumbers agreed within about 5 cm⁻¹ (root mean square). So small a cell describes the lowest band poorly, and overstates a localised mode's participation ratio.", "columns": ["per cent of the modes", "their mean diffusivity in mm²/s", "per cent of the conductivity at 300 K", "their mean participation ratio at Γ", "per cent of the infrared intensity at Γ, by the Born charges of every cell"], "by_wavenumber_per_cm": {"0 to 100": [3.7, 0.961, 13.3, 0.2, 0.3], "100 to 200": [11.6, 0.61, 25.6, 0.33, 1.7], "200 to 300": [12.7, 0.466, 20.0, 0.43, 2.8], "300 to 400": [12.6, 0.416, 15.9, 0.44, 5.0], "400 to 500": [11.4, 0.349, 10.5, 0.43, 8.4], "500 to 600": [9.3, 0.283, 5.8, 0.35, 8.7], "600 to 700": [7.3, 0.226, 3.0, 0.28, 7.6], "700 to 800": [7.2, 0.205, 2.1, 0.25, 12.2], "800 to 900": [6.9, 0.205, 1.6, 0.2, 15.5], "900 to 1000": [6.7, 0.207, 1.2, 0.17, 16.0], "1000 to 1100": [5.8, 0.209, 0.8, 0.15, 11.0], "1100 to 1200": [3.1, 0.198, 0.3, 0.08, 5.6], "1200 to 1300": [1.1, 0.084, 0.0, 0.03, 2.3], "1300 to 1400": [0.3, 0.031, 0.0, 0.03, 0.9], "1400 to 1500": [0.1, 0.04, 0.0, 0.02, 0.3], "1500 to 1600": [0.1, 0.019, 0.0, 0.02, 0.3], "1700 to 1800": [0.1, 0.019, 0.0, 0.02, 0.3], "1800 to 1900": [0.2, 0.043, 0.0, 0.02, 1.2]}}, "dielectric_response": {"method": "Perturbation theory in r²SCAN+rVV10 by our DFT code, on a shifted 2×2×2 mesh, with the ions' part from the harmonic modes at Γ. One soft mode can dominate that part in a cell, so these are medians over every cell.", "known_error": "These weren't themselves checked against measurements. In 356 oxide cells both constants were a median 2% above those of a method in VASP, whose static constant erred by about 25% against measured oxides. That one was 1.6 to 1.8 times too high for five of nine films with much La or Zr, and only 0.4 to 0.6 of the four highest measured constants, those of Nb₂O₅, SrTa₂O₆, LaLuO₃ and a bismuth borate.", "electronic_dielectric_constant": 3.77, "static_dielectric_constant": 9.92, "mean_born_charges_e": {"B": 2.07, "N": -2.44, "O": -2.06, "Si": 3.35, "Zr": 4.52}}, "notes_on_the_results": {"caution": ["In these cells, as last relaxed in r²SCAN+rVV10 by our DFT code, boron has only two neighbours within 2 Å at 4 of 16 sites. The learned potential's fast quench often leaves such atoms, which a real glass needn't have. In r²SCAN+rVV10, cells with them typically have a harmonic mode at 1,800 to 2,100 cm⁻¹, which cells without them lack."]}, "run_times": ["r²SCAN+rVV10 relaxation, perturbation theory with a field and Allen–Feldman sums in our DFT code, 6 runs (98 to 103 atoms): 350 to 462 s each on 16 vCPUs (AMD EPYC)."]}